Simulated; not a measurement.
{"formula": "ScAlCO", "space_group": "R-3m", "property": "orbital make-up of the electronic states", "method": {"name": "r²SCAN, with Löwdin's projections of the states", "program": "our DFT code", "known_error": "In our tests on 61 crystals, our DFT code and VASP agreed within 0.05 eV on a centre and 1 point on a share nine times in ten, but another choice of orbitals often changes a share by 10 to 60% of itself, and typically moves a centre by 0.1 eV, or by 0.3 for an early metal's d and 0.7 for a metal's p."}, "notes": ["Our DFT code projects the states on free atoms' orbitals, made orthogonal by Löwdin's method, and our own script averages over energy, so counts and shares are approximate.", "A shell's centre is the mean energy of the middle 80% of its filled states, over all its element's atoms, and its marks are the means around their 10% and 90% points. Its count includes its share of the bonds, so a formally empty shell has one too.", "Energies are from the valence-band top, and states are counted down to −12 eV. A shell may have gaps between its marks, so its centre is a mean and needn't be a level. Weight in a distant band can pull a mark far out, and the centre too.", "The shares of the highest filled and the lowest empty state are means over any states that are degenerate with them. Those within 0.3 eV can differ, since a flatter band nearby can outweigh that state.", "The rest of the states lies in shells that aren't named, such as most elements' outer s, or in no orbital, as between the atoms. Most metals' empty p shells aren't projected on, so their neighbours' counts and shares take in part of that weight.", "The d shell of Sc is wide enough to take in part of the neighbours' states, so its weight in the filled states can be too high.", "The remaining notes are on the crystal's structure and ground state.", "A real form can lie above another if it is made at high pressure or temperature. DFT can also misrank two forms, as r²SCAN puts rutile above anatase, and hcp Co above bcc."], "caution": "Some of these results are doubtful; see the notes after them.", "values": {"filled_shells": {"Sc 3d": {"electrons_per_atom": 1.4, "centre_eV": -4.57, "lower_mark_eV": -8.6, "upper_mark_eV": -1.6}, "Al 3p": {"electrons_per_atom": 1.4, "centre_eV": -5.92, "lower_mark_eV": -11.1, "upper_mark_eV": -1.6}, "C 2p": {"electrons_per_atom": 3.8, "centre_eV": -2.59, "lower_mark_eV": -5.2, "upper_mark_eV": -1.2}, "O 2p": {"electrons_per_atom": 5.0, "centre_eV": -6.13, "lower_mark_eV": -7.5, "upper_mark_eV": -4.6}}, "shares_within_0.3_eV_of_the_valence_band_top_percent": {"C 2p": 87, "Al 3p": 6, "Sc 3d": 3, "the rest": 3}, "shares_within_0.3_eV_of_the_conduction_band_bottom_percent": {"Sc 3d": 73, "C 2p": 9, "Al 3p": 6, "O 2p": 3, "the rest": 9}, "shares_of_the_highest_filled_state_percent": {"C 2p": 92, "Al 3p": 5, "the rest": 3}, "shares_of_the_lowest_empty_state_percent": {"Sc 3d": 75, "C 2p": 7, "Al 3p": 6, "O 2p": 3, "the rest": 9}}, "structure": {"cell": {"a": 3.27, "c": 30.08}, "sites": [["Sc", "3a", 0, 0, 0], ["Sc", "3b", 0, 0, 0.5], ["Al", "6c", 0, 0, 0.2391], ["C", "6c", 0, 0, 0.1181], ["O", "6c", 0, 0, 0.3002]], "relaxed_in": "r²SCAN", "starting_structure": "a measured one from the Crystallography Open Database"}, "ground_state": {"method": "r²SCAN", "program": "our DFT code", "energy_above_hull_meV_per_atom": 15, "magnetic_order": "none"}, "notes_on_the_results": {"notes": ["What a shell has below the lowest energy that is counted, as in the 2s bands of N, O and F, is left out, so its count can be short. That limit may run through a band here, so the marks and centres of Al 3p may depend on it.", "The remaining notes are on the crystal's structure and ground state.", "The crystal lies 15 meV per atom above another structure of this formula, one from the Materials Project in space group P6_3mc.", "At its size, the gap in r²SCAN is typically 20 to 40% too narrow, by our tests, and can be under half the real one."]}, "run_times": {"this_property": ["Our DFT code, r²SCAN single point with density of states (8 atoms, 10×10×10 k-mesh, 20×20×20 k-mesh for the density of states): 14 s on 16 vCPUs (AMD EPYC)."]}}